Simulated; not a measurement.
{"formula": "BeCl2", "space_group": "Ibam", "property": "Seebeck coefficient against doping and temperature", "of": {"carriers": "electrons"}, "method": {"name": "Boltzmann equation at a constant relaxation time, on HSE06's bands with spin–orbit coupling, as our own script fitted them to its levels and r²SCAN's", "program": "The DFT code and BoltzTraP2 26.3.1", "known_error": "In our only tests with gaps over 1 eV in r²SCAN, on three oxides and TiCoSb, whose gaps reach 2.2 eV, it fell short of all 14 measured coefficients, typically by a third."}, "notes": ["BoltzTraP2 interpolated the bands from 178 k-points that symmetry leaves distinct, and misses further points near the edges by about 1 meV.", "Each mass is that of one parabolic band with as many electrons and the same conductivity or Seebeck coefficient.", "The values without an axis are for grains of all orientations side by side.", "While one sign of carrier conducts, the coefficient depends on how the relaxation time changes with energy, and not on its length. The second set of values has scattering in proportion to the density of states, which in doped crystals missed measurements by more, nearly always falling short, and sometimes had the wrong sign.", "Doping only moves the Fermi level in the static crystal's bands, which is crude at 10²¹ per cm³. Phonon drag and polarons are left out, and whether the crystal can be so doped or so heated isn't calculated.", "The remaining notes are on the crystal's structure and ground state.", "A real form can lie above another if it is made at high pressure or temperature. DFT can also misrank two forms, as r²SCAN puts rutile above anatase, and hcp Co above bcc.", "The gap of a halide in r²SCAN+rVV10 is typically 25 to 35% too narrow, by our tests."], "caution": "The crystal's structure or ground state is in some doubt; see the notes after the results.", "values": {"net_doping_per_cm3": [1e+18, 1e+19, 1e+20, 1e+21], "seebeck_coefficient_microvolt_per_K": {"300 K": [-433, -241, -90, -37], "600 K": [-542, -347, -177, -72], "900 K": [-620, -424, -241, -104]}, "seebeck_coefficient_with_scattering_by_density_of_states_microvolt_per_K": {"300 K": [-382, -194, -48, -16], "600 K": [-470, -274, -98, -25], "900 K": [-527, -330, -146, -38]}, "seebeck_coefficient_by_axis_microvolt_per_K": {"a": {"300 K": [-433, -240, -89, -37], "600 K": [-538, -343, -172, -76], "900 K": [-616, -419, -237, -112]}, "b": {"300 K": [-434, -241, -91, -38], "600 K": [-546, -351, -183, -70], "900 K": [-626, -429, -246, -96]}, "c": {"300 K": [-433, -241, -90, -36], "600 K": [-542, -347, -177, -70], "900 K": [-620, -423, -240, -104]}}, "conductivity_over_relaxation_time_1e18_per_ohm_m_s": {"300 K": [0.045, 0.45, 4.4, 42], "600 K": [0.044, 0.44, 4.3, 40], "900 K": [0.043, 0.43, 4.2, 38]}, "conductivity_over_relaxation_time_by_axis_1e18_per_ohm_m_s": {"a": {"300 K": [0.045, 0.45, 4.4, 37], "600 K": [0.044, 0.44, 4.2, 37], "900 K": [0.042, 0.42, 4.1, 36]}, "b": {"300 K": [0.038, 0.38, 3.7, 41], "600 K": [0.038, 0.38, 3.8, 39], "900 K": [0.038, 0.38, 3.8, 36]}, "c": {"300 K": [0.052, 0.52, 5.1, 48], "600 K": [0.051, 0.51, 5.0, 46], "900 K": [0.049, 0.49, 4.9, 44]}}, "fermi_level_above_the_conduction_band_bottom_eV": {"300 K": [-0.06, 0.0, 0.12, 0.39], "600 K": [-0.19, -0.06, 0.09, 0.38], "900 K": [-0.34, -0.16, 0.05, 0.35]}, "conductivity_mass_in_electron_masses": {"300 K": [0.63, 0.63, 0.64, 0.67], "600 K": [0.64, 0.64, 0.65, 0.7], "900 K": [0.66, 0.66, 0.66, 0.73]}, "seebeck_mass_in_electron_masses": {"300 K": [0.63, 0.63, 0.68, 1.2], "600 K": [0.73, 0.74, 0.84, 1.2], "900 K": [0.89, 0.9, 0.98, 1.3]}, "highest_power_factor_over_relaxation_time_1e10_W_per_m_K2_s": {"300 K": 7.0, "600 K": 22, "900 K": 42}, "doping_at_that_power_factor_per_cm3": {"300 K": 5e+20, "600 K": 6e+20, "900 K": 8e+20}, "seebeck_coefficient_at_that_power_factor_microvolt_per_K": {"300 K": -57, "600 K": -94, "900 K": -118}, "with_a_coefficient_of_at_least_100_microvolt_per_K": {"highest_power_factor_over_relaxation_time_1e10_W_per_m_K2_s": {"300 K": 3.5, "600 K": 22}, "doping_at_that_power_factor_per_cm3": {"300 K": 8e+19, "600 K": 5e+20}, "seebeck_coefficient_at_that_power_factor_microvolt_per_K": {"300 K": -101, "600 K": -101}}, "gap_of_these_bands_eV": 7.85}, "structure": {"cell": {"a": 5.155, "b": 9.693, "c": 5.204}, "sites": [["Be", "4a", 0, 0, 0.25], ["Cl", "8j", 0.2129, 0.1135, 0]], "relaxed_in": "r²SCAN+rVV10", "starting_structure": "a measured one from the Crystallography Open Database"}, "ground_state": {"method": "r²SCAN+rVV10", "program": "dft", "energy_above_hull_meV_per_atom": 16, "magnetic_order": "none"}, "notes_on_the_results": {"notes": ["The bands are r²SCAN's, corrected by a fit to HSE06's own levels at 61 k-points. Near the edges the fit misses a point that is left out of it by about 2 meV, on average.", "The bands have a gap of 7.85 eV, against a gap of 7.03 eV in r²SCAN with spin–orbit coupling.", "Within 0.3 eV of their bottom, the conduction bands have minima at Γ (one valley), at Γ (one valley, 0.17 eV higher) and at the zone-boundary point k = (0, 1, 0) (one valley, 0.21 eV higher). Here k is in the reciprocal axes of the conventional cell. Valleys with a barrier of under 15 meV between them count as one.", "The highest power factor is sought among the dopings of 10¹⁷ to 10²¹ per cm³ that give the coefficient the carriers' own sign, and leave the Fermi level within 0.5 eV of the gap. At 300 and 600 K its coefficient is under 100 μV/K in size, so the carriers' own conduction of heat would leave a poor thermoelectric.", "The remaining notes are on the crystal's structure and ground state.", "The crystal lies 16 meV per atom above another structure of this formula, a measured one (COD 1526854) in space group I4_1/acd."]}, "run_times": {"this_property": ["r²SCAN single point, 2 runs (6 atoms): 5 s (75 k-points) and 6 s (300 k-points) on 4 vCPUs (AMD EPYC).", "r²SCAN single point with band energies, 2 runs (6 atoms, 75 k-points): 5 s (bands at 11 k-points) and 6 s (bands at 96 k-points) on 4 vCPUs (AMD EPYC).", "r²SCAN+SOC single point with band energies, 2 runs (6 atoms, 75 k-points): 8 s (bands at 58 k-points) and 11 s (bands at 124 k-points) on 16 vCPUs (AMD EPYC).", "r²SCAN+SOC single point with band energies, 3 runs (6 atoms, 75 k-points): from 8 s (bands at 11 k-points) to 11 s (bands at 25 k-points) on 4 vCPUs (AMD EPYC), summing to 28 s.", "Gaussian-process model of a hybrid's correction to the bands, 3 runs: 1 to 2 s each on 4 vCPUs (AMD EPYC), summing to 4 s.", "HSE06+SOC single point with band energies, 2 runs (6 atoms, 48 k-points, light settings): 33 s (bands at 20 k-points) and 43 s (bands at 28 k-points) on 16 vCPUs (AMD EPYC).", "BoltzTraP2, band interpolation and Boltzmann transport (6 atoms, 9 bands, 178 irreducible k-points): 7 s on 4 vCPUs (AMD EPYC).", "BoltzTraP2, band interpolation and search for valleys (6 atoms, 9 bands, 178 irreducible k-points): 4 s on 4 vCPUs (AMD EPYC).", "Together these used 30 vCPU-minutes."]}}